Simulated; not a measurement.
{"material": "amorphous Si₆₅Ca₁₉B₁₆ oxynitride with 38% N", "nominal_atomic_percent": {"B": 6.52, "Ca": 7.74, "N": 22.51, "O": 36.73, "Si": 26.49}, "how_its_cells_were_made": "The learned potential PET-MAD-S 1.6 cooled 6 melts of about 100 atoms (starting temperature 3900 to 4400 K) at 110 to 120 K/ps, with its pressure corrected to DFT's, to 45% of their starting temperature, and then to 300 K in a few ps. VASP, in r²SCAN+rVV10 without spin, then relaxed each glass's atoms and volume at 0 K. Springs kept the hot anions from pairing. So fast a quench leaves more disorder than a real glass has, and the composition may really crystallise or unmix.", "caution": "Some of these results are doubtful; see the notes after them.", "cell": "Number 5 of 6. One cell's values scatter about the glass's.", "atoms_in_the_cell": {"B": 7, "Ca": 8, "N": 23, "O": 38, "Si": 27}, "structure": {"method": "A learned potential's quench, last relaxed in r²SCAN+rVV10 by our DFT code.", "cubic_cell_side_angstrom": 10.9, "positions_angstrom": {"B": [[6.25, 2.88, 0.31], [3.01, 1.51, 8.86], [4.06, 2.79, 0.72], [7.47, 5.9, 5.81], [6.34, 5.01, 4.54], [4.25, 0.4, 3.69], [2.54, 4.72, 5.91]], "Ca": [[0.85, 2.38, 0.01], [3.42, 4.36, 9.0], [8.0, 1.08, 3.18], [4.93, 5.53, 1.9], [4.47, 2.87, 5.13], [10.51, 5.89, 6.39], [4.42, 10.83, 0.02], [1.9, 7.43, 4.45]], "N": [[6.27, 8.56, 2.75], [6.91, 6.38, 4.54], [8.45, 10.8, 1.3], [3.31, 1.78, 1.15], [5.54, 0.77, 4.14], [8.3, 6.54, 6.67], [9.61, 3.07, 10.45], [10.39, 6.87, 3.97], [5.56, 8.9, 5.06], [10.19, 7.23, 8.35], [8.72, 7.92, 1.87], [0.55, 1.88, 5.14], [10.4, 9.48, 2.56], [4.93, 3.65, 0.23], [9.09, 5.16, 1.85], [3.01, 1.19, 4.0], [6.59, 9.55, 10.76], [6.35, 1.48, 0.09], [9.85, 9.05, 10.41], [1.45, 9.86, 4.4], [8.47, 8.84, 4.62], [6.96, 4.5, 5.81], [8.72, 0.57, 9.45]], "O": [[0.89, 5.41, 2.19], [7.2, 8.04, 8.6], [9.83, 0.09, 5.83], [2.31, 8.8, 7.78], [9.19, 2.56, 2.25], [0.54, 6.78, 10.87], [1.42, 0.27, 1.87], [1.8, 4.35, 10.79], [7.24, 3.74, 0.73], [4.68, 8.77, 8.92], [1.97, 8.61, 2.01], [6.25, 10.73, 8.55], [3.89, 7.36, 3.44], [8.04, 3.2, 8.2], [6.18, 2.15, 6.86], [5.47, 4.39, 3.74], [2.11, 2.43, 9.01], [7.28, 10.74, 6.01], [4.71, 0.12, 6.55], [2.55, 8.65, 10.35], [4.37, 1.79, 8.62], [0.27, 10.44, 8.47], [6.65, 6.74, 0.84], [2.91, 6.4, 0.96], [8.97, 9.33, 7.52], [4.01, 10.1, 3.01], [10.25, 2.04, 7.77], [2.77, 0.14, 9.09], [2.01, 0.32, 6.65], [1.27, 2.74, 2.64], [2.31, 3.96, 4.67], [3.47, 4.18, 6.7], [1.79, 5.83, 6.04], [3.28, 6.5, 8.89], [10.58, 4.29, 4.19], [8.68, 2.42, 5.74], [8.86, 6.52, 10.46], [4.55, 8.39, 0.92]], "Si": [[0.92, 3.24, 4.16], [8.86, 3.53, 1.04], [2.96, 8.02, 0.88], [9.71, 10.12, 9.07], [1.45, 5.65, 0.69], [9.36, 9.43, 1.18], [6.92, 8.08, 4.28], [2.32, 1.51, 2.46], [6.21, 9.18, 9.13], [7.55, 0.3, 10.87], [1.11, 9.82, 2.76], [7.5, 3.13, 6.67], [4.74, 8.7, 3.52], [10.19, 7.35, 10.0], [9.59, 8.2, 3.38], [8.62, 7.58, 7.87], [10.09, 1.67, 6.19], [5.44, 0.96, 7.72], [8.33, 6.48, 1.08], [5.78, 10.55, 5.38], [1.8, 10.32, 7.97], [1.7, 0.47, 5.06], [9.14, 2.28, 9.06], [8.66, 9.9, 5.96], [10.35, 5.47, 3.01], [6.23, 8.35, 1.09], [3.21, 8.04, 8.93]]}}, "density": {"method": "The volume that VASP's r²SCAN+rVV10 gave after the learned potential's quench.", "known_error": "It was 4% from the measured density (root mean square) in 45 oxide glasses and dense films.", "g_per_cm3": 2.67}, "thermal_conductivity": {"method": "Calculated by the harmonic theory of Allen and Feldman, in r²SCAN+rVV10 without spin, by our plane-wave PAW DFT code. That relaxed the cell's atoms again at its volume, to 0.003 eV/Å, and found its force constants by perturbation theory, at 500 eV and Γ. They were interpolated to 4×4×4 wavevectors, with the long-ranged forces of the Born charges. A mode's diffusivity sums its couplings to the others by the heat flux, and we gave that sum's delta function a Gaussian's standard deviation of 1.5 meV, which is four spacings of the lower half of the modes. The modes have Bose–Einstein statistics, and the structure is frozen at every temperature. Anharmonicity, the long free paths of sound waves, any electrons' heat and a film's interfaces are left out.", "known_error": "It usually reads low, and it failed its check on films. For about 55 bulk oxide glasses at room temperature, it gave a median 0.8 of the measured value, and 0.65 to 1.1 for eight in ten. About a quarter of those were measured as diffusivities, which we multiplied by our own heat capacities. For 19 oxide and nitride films the median was 0.8 too, but that range was 0.5 to 1.6, and it predicted the changes between one laboratory's films no better than assuming none. In–Zn and In–Ga–Zn oxides read 0.45 to 0.75, and no oxide of Hf or Zr could be checked. Other temperatures are nearly unchecked, and the cold values can be much lower still, as Si₃N₄'s was at 100 K.", "at_300_k_w_per_m_k": 0.927, "along_x_y_and_z_at_300_k_w_per_m_k": [0.987, 0.955, 0.837], "by_temperature_w_per_m_k": {"100 K": 0.425, "150 K": 0.617, "200 K": 0.754, "250 K": 0.853, "300 K": 0.927, "400 K": 1.03, "500 K": 1.09, "600 K": 1.13}}, "dielectric_response": {"method": "Perturbation theory in r²SCAN+rVV10 by our DFT code, on a shifted 2×2×2 mesh, with the ions' part from the harmonic modes at Γ. One soft mode can dominate that part in a cell.", "known_error": "These weren't themselves checked against measurements. In 356 oxide cells both constants were a median 2% above those of a method in VASP, whose static constant erred by about 25% against measured oxides. That one was 1.6 to 1.8 times too high for five of nine films with much La or Zr, and only 0.4 to 0.6 of the four highest measured constants, those of Nb₂O₅, SrTa₂O₆, LaLuO₃ and a bismuth borate.", "electronic_dielectric_constant": 3.0, "static_dielectric_constant": 7.99, "mean_born_charges_e": {"B": 1.98, "Ca": 2.41, "N": -2.18, "O": -1.84, "Si": 3.22}}, "notes_on_the_results": {"caution": ["In this cell, as last relaxed in r²SCAN+rVV10 by our DFT code, boron has only two neighbours within 2 Å at 1 of 7 sites. The learned potential's fast quench often leaves such atoms, which a real glass needn't have. In r²SCAN+rVV10, cells with them typically have a harmonic mode at 1,800 to 2,100 cm⁻¹, which cells without them lack."]}, "run_times": ["r²SCAN+rVV10 relaxation, perturbation theory with a field and Allen–Feldman sums in our DFT code (103 atoms): 405 s on 16 vCPUs (AMD EPYC)."]}